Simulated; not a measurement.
{"title": "Si dissolved in Nb", "series": ["Guests in Nb, between the sites", "Guests in Nb, on the host's site", "Si in elemental metals, between the sites", "Si in elemental metals, on the host's site"], "method": "Plane-wave PAW DFT in our DFT code, in a neutral periodic cell of the ideal crystal, of fixed size, at 0 K, with no zero-point energy or spin–orbit coupling. The learned potential PET-OMat-S 1.0 proposed starting structures, and gives none of the values. r²SCAN relaxed them with quicker settings: a 2×2×2 k-mesh, a smearing of 0.2 eV, coarser grids, larger cores for a host's late metals, and plane waves that fade out around 390 eV. r²SCAN's energies are single points at those structures, on a 5×5×5 mesh (interpolated from a coarser one) with that cutoff at 390 eV and a search for lower electronic and magnetic states, and are extrapolated from a smearing of 0.1 eV to none. PBEsol, RPBE and optB86b-vdW gave single points on the coarse mesh, with spin only where r²SCAN has moments and with those structures stretched to each one's own lattice, and take r²SCAN's correction for the mesh.", "definitions": "A solution energy is that of putting one guest atom in the crystal, and is positive where that costs energy. The guest comes from diamond-cubic Si. A removed host atom joins the host. A relaxation volume is by how much the defect would swell a free crystal, from the cell's pressure. The strain energy is roughly what that swelling would take off the solution energy, and hasn't been taken off. A route's highest saddle includes the making of any vacancy, and so is its activation energy in equilibrium, along its easiest direction. Routes and sites that aren't listed aren't compared, and may be lower.", "known_errors": "These solution energies haven't been checked against measurements. Fast diffusers' activation energies in Ti and Zr were on average 24% off the measured ones. That misses our mark for the values. In metals, solutes' activation energies by vacancies were on average 6% off the measured ones, and their differences 74%. That misses our mark for the differences. In tests, a final mesh 1.6 times as dense moved 9 solution energies by 0.03 eV on average (0.9% of their size, and 0.06 eV at most). Cells of twice the size moved 15 solution energies by 0.05 eV on average (1.4% of their size, and 0.19 eV at most). VASP in our DFT code's place moved 9 solution energies by 0.01 eV on average (0.3% of their size, and 0.03 eV at most).", "host": {"name": "Nb", "structure": "body-centred cubic", "space_group": "Im-3m (229)", "r²SCAN lattice constants, Å": [3.304, 3.304, 3.304], "r²SCAN bulk modulus, GPa": 175, "supercell": "108 sites, at least 14.02 Å from their images"}, "sites": {"on the Nb site": {"solution energy, eV": {"r²SCAN": -1.18, "PBEsol": -1.22, "RPBE": -1.0, "optB86b-vdW": -1.06}, "agreement": "r²SCAN, PBEsol, RPBE and optB86b-vdW put it from -1.22 to -1.00 eV, a spread of 19% of r²SCAN's value.", "in r²SCAN": {"guest's nearest atoms' distances, Å": {"Nb": [2.84, 2.84, 2.84, 2.84, 2.84, 2.84, 2.85, 2.85, 3.25, 3.25, 3.25, 3.25, 3.26, 3.26]}, "guest's Bader charge, e": -1.2, "guest's Bader volume, Å³": 20.0, "guest's moment, μB": 0.0, "relaxation volume, Å³": -5.7, "those distances in the perfect crystal, Å": {"Nb": [2.86, 2.86, 2.86, 2.86, 2.86, 2.86, 2.86, 2.86, 3.3, 3.3, 3.3, 3.3, 3.3, 3.3]}, "guest's distance from the site, Å": 0.0, "largest move of a host atom, Å": 0.05, "strain energy of the fixed cell, eV": 0.01, "atoms around the guest (x y z from it, Å)": "Nb -1.64 -1.64 1.64; Nb -1.64 -1.64 -1.64; Nb 1.64 -1.64 -1.64; Nb 1.64 1.64 1.64; Nb 1.64 1.64 -1.64; Nb -1.64 1.64 1.64; Nb -1.64 1.65 -1.65; Nb 1.65 -1.65 1.65; Nb 0.00 -3.25 0.00; Nb -3.25 0.01 0.00; Nb 0.01 0.00 3.25; Nb 3.25 0.00 0.00; Nb 0.00 0.01 -3.26; Nb 0.00 3.26 -0.01"}}, "added, as an interstitial": {"solution energy, eV": {"r²SCAN": 1.32, "PBEsol": 1.64, "RPBE": 1.51, "optB86b-vdW": 1.71}, "agreement": "r²SCAN, PBEsol, RPBE and optB86b-vdW put it from 1.32 to 1.71 eV, a spread of 30% of r²SCAN's value.", "in r²SCAN": {"form": "The guest lies off the sites, 1.43 Å from the nearest. Empty or shared sites: Nb (1.4 Å from the guest), Nb (1.4 Å from the guest). An atom of Nb lies off the sites, 2.32 Å from the guest. An atom of Nb lies off the sites, 2.32 Å from the guest.", "guest's nearest atoms' distances, Å": {"Nb": [2.32, 2.32, 2.72, 2.72, 2.73, 2.73, 2.73, 2.73]}, "guest's Bader charge, e": -1.11, "guest's Bader volume, Å³": 17.4, "guest's moment, μB": 0.0, "relaxation volume, Å³": 21.0, "atoms around the guest (x y z from it, Å)": "Nb -1.35 -1.33 -1.35; Nb 1.35 1.33 1.35; Nb -0.82 2.46 -0.82; Nb 0.82 -2.46 0.82; Nb 2.47 -0.82 -0.82; Nb -0.82 -0.82 2.47; Nb 0.82 0.82 -2.47; Nb -2.47 0.82 0.82", "strain energy of the fixed cell, eV": 0.12}}}, "compared": {"lowest of these sites": {"r²SCAN": "Nb site", "PBEsol": "Nb site", "RPBE": "Nb site", "optB86b-vdW": "Nb site"}, "each route's highest saddle over the guest on its lowest site, eV": {"as an interstitial": {"r²SCAN": 2.78, "PBEsol": 3.13, "RPBE": 2.79, "optB86b-vdW": 3.04}, "by vacancies": {"r²SCAN": 3.34, "PBEsol": 3.3, "RPBE": 3.0, "optB86b-vdW": 3.2}}, "lowest of these routes": {"r²SCAN": "as an interstitial", "PBEsol": "as an interstitial", "RPBE": "as an interstitial", "optB86b-vdW": "as an interstitial"}}, "run_times": ["r²SCAN relaxation of the perfect supercell, in our DFT code (108 atoms): 98 s on 16 vCPUs (AMD EPYC).", "r²SCAN single points at the full cutoff, on the fine mesh with a search for lower electronic states, and on the coarse mesh, in our DFT code, 6 runs (108 to 109 atoms): 692 to 1,872 s each on 16 vCPUs (AMD EPYC, AMD EPYC 9755).", "single points in PBEsol, RPBE, optB86b-vdW, in our DFT code, 3 runs (108 to 109 atoms): 181 to 1,328 s each on 8 vCPUs (AMD EPYC).", "relaxations of a reference crystal or molecule in each functional, in our DFT code, 4 runs (1 to 8 atoms): 5 to 12 s each on 8 vCPUs (AMD EPYC).", "a search for single sites' forms with the learned potential PET-OMat-S 1.0, which only proposes structures (108 atoms): 37 s on 4 vCPUs (AMD EPYC).", "r²SCAN relaxations of one site, in our DFT code (108 atoms): 108 s on 8 vCPUs (AMD EPYC).", "a search for forms and paths with the learned potential PET-OMat-S 1.0, which only proposes structures (109 atoms): 389 s on 8 vCPUs (AMD EPYC).", "a stretch of the search for the lowest path, which is many r²SCAN relaxations and elastic bands, in our DFT code, 2 runs (109 atoms): 1 to 2,874 s each on 16 vCPUs (AMD EPYC)."]}